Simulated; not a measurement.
{"property": "capture of carriers at a defect's level", "host": "β-Ga₂O₃", "formula": "Ga2O3", "space_group": "C2/m", "defect": "Zn on a site of Ga next to an interstitial Li", "symbol": "Zn_Ga–Li_i", "level": "(+2/+1)", "lies_on": "site 1 of Ga's 2 kinds (4 O at a mean 1.84 Å in the crystal)", "method": "Every value is calculated by DFT, and not measured, in our plane-wave PAW DFT code. Each is under its method's name: the screened hybrid HSE06; DD-r²SCAN, which is r²SCAN with a share of 1/ε∞ = 0.265 of unscreened exact exchange; the middle-range hybrid HISS; or plain r²SCAN, whose gap is too narrow. The cell has 170 sites, on r²SCAN's lattice, with one mean-value k-point and smooth cutoffs centred on 510 eV (HSE06 and HISS) and 540 eV (DD-r²SCAN and r²SCAN). Each charge's start came from a search of many sites, shapes and spins in r²SCAN and HSE06, on an earlier build. HSE06 relaxed those starts. To find two states that a downhill path joins, one charge's structure is then given the other charge and relaxed. Each method relaxed both states at those spins, and followed each along the line through the minima, with closed shells kept unpolarised. Lower electronic states were searched for at both minima's structures, and not at the other points. The points take a looser SCF tolerance than the default, which moved a test's energy by under 0.2 meV. Where the carrier leaves its orbital on the defect, the difference of the two curves is extended as a straight line. Levels have Kumagai and Oba's correction (Phys. Rev. B 89, 195205), and count from that method's own band edges. The ions beyond the cell are added, as a second vibration that a point charge displaces, to the relaxation energies, Huang–Rhys factors, light, barriers and cross-sections. Cross-sections follow Alkauskas, Yan and Van de Walle (Phys. Rev. B 90, 075202), on each method's anharmonic curves. All take HSE06's electron–phonon coupling with the bands within 26 meV of the edge, uncorrected for the cell's charge, and a point charge's Sommerfeld factor at HSE06's harmonic mean mass. That analysis is by our own code. There is no spin–orbit coupling, dispersion term, vibrational entropy or narrowing of the gap by vibrations.", "lab_check": {"result": "This kind missed most of the marks that were set before it was compared with measurements. Only its levels passed. The figures are HSE06's, mostly for Si, Ge and GaN, and no gate oxide or silicon nitride was checked.", "levels": "Passed in HSE06 and DD-r²SCAN, and missed in the other two. 55 of 57 were found, and missed by 0.13 eV on average (10% of the gap), and by up to 0.67. DD-r²SCAN's missed by 0.13, HISS's by 0.18 and r²SCAN's by 0.28. Differences within a host missed by 0.14 eV, which is 90% of their mean size, though those over 0.2 eV had the right sign in 93% of pairs. The only three in oxides (Ga₂O₃ and ZnO) were all about 0.4 eV too shallow (34 to 71% of their depth). HSE06's gaps of GaN and AlN are 8% too narrow, and the other hybrids' 5 to 16% too wide. Oxides' gaps may be further off.", "relaxation_energies": "Missed. 20 were too large by 0.17 eV on average (53% of the measured mean), as an offset and not a factor, and the other hybrids' were larger still. In GaN about 0.07 eV of that comes from how the measured ones are defined. Changes within a host were good to 28%, and those over 0.1 eV had the right sign in 96% of pairs. Ten phonon energies were 37% too low, largely as they leave out the ions beyond the cell.", "light": "Missed. All 16 energies were too low, by 0.45 eV on average (17%; DD-r²SCAN's missed by 12% and HISS's by 11%) and by up to 1.3 in ZnO, though changes over 0.2 eV within a host all had the right sign. Ten widths in GaN were within 11% on average, but their order was unreliable.", "cross_sections": "Missed badly. 30 of 44 got a value. The 16 that release under three times their relaxation energy were off by a median factor of 10, and by up to 10⁵. The other 14 were off by a median factor of about 6,000, and by up to 10¹⁰ or more, nearly all too low, as were all 7 at attractive centres.", "barriers": "Missed. The cross-sections' own had a value for only 11, which missed by 0.02 eV on average, or as much as their size. Of the 16 classical barriers on the curves, 8 were under 0.1 eV, and the rest were 0.12 to 2.3 eV. So a high barrier or a small cross-section here doesn't show that the real capture is slow."}, "known_error": "A random sample, of 69 levels of 25 defects, was repeated in HSE06 in a cell about twice as large, at one k-point. In gaps over 2 eV the levels moved by 0.3% of the gap on average, the relaxation energies by 1.5% of their mean and the barriers by 5% of theirs. In narrower gaps those were 1.3%, 7% and 27%, the last mostly in a few cases. Cross-sections typically moved under twofold, but at worst by over 10⁵ (in Ge). By the later, fuller set of those repeats, about one in nine distances between the minima, and one in seven Huang–Rhys factors, moved by 10% or more. Searching 26 crossings in all coordinates changed their barriers by about 20% of their mean, and lowered 5 by over 0.1 eV. In a small cell, VASP's HSE06 repeated 172 sums of the two relaxation energies to 0.3% of their mean in the wider gaps, and to 0.5% in the narrower. In one more it ended in another electronic state, and was 55% higher. A barrier that rests on an extended curve is rough. Searching 61 defects again, with three times the random moves, found a lower state at 7 of their 183 stable charges (4%).", "definitions": "Q is the mass-weighted distance along the straight line from the higher charge's minimum (x = 0) to the lower's (x = 1). A charge's relaxation energy is its energy at the other's structure above its own minimum. Its phonon energy is from the cell's curvature along Q about that minimum, and its Huang–Rhys factor counts the phonons in its relaxation. A barrier on the curves is the least classical energy at which the two states meet, with the carrier at its band's edge. Tunnelling or a crossing off the line can make a real activation energy far lower, and a repulsive centre's field adds to it. Marcus's is (released − λ)²/4λ, for the mean relaxation energy λ, where the two are within twofold. A capture is inverted if it releases more than the final charge's relaxation energy. Light's energies are vertical ones, between the level and that band's edge. They're given where they lie in the gap and both charges keep the carrier on the defect, and don't show that it glows. A width is at half height, for a Gaussian. It takes one vibration along the line for all those in the cell, and so is narrower than they would give wherever soft and stiff ones both take part. A cross-section is for direct capture by many phonons alone, into one final structure, and is the coefficient over √(3kT/m), with the density-of-states mass. It leaves out capture through excited or hydrogen-like states, other vibrations, Auger capture and light, so a real one can be far larger. The carrier is taken to be in its band, though many oxides trap holes by themselves. A host's atom between the sites, with an empty site beside it, has sometimes just swung aside by about 1 Å, with its bonds whole. A small v is a vacancy.", "notes_with_values_in_HSE06_unless_they_name_another_method": ["In this host HSE06 traps a hole with no defect, about 0.24 eV from its band's edge. So a defect binds one only by as much as its level is deeper than that.", "Some of these results are doubtful; see the notes after them."], "band_gap_eV": {"HSE06": 4.21, "DD-r²SCAN": 5.54, "HISS": 5.39, "r²SCAN": 3.02}, "level_above_valence_band_eV": {"HSE06": 0.59, "DD-r²SCAN": 1.36, "HISS": 1.2, "r²SCAN": -0.12}, "distance_between_the_minima_u½Å": {"HSE06": 7.1, "DD-r²SCAN": 7.15, "HISS": 7.09, "r²SCAN": 6.83}, "longest_move_of_an_atom_Å": {"HSE06": 0.76, "DD-r²SCAN": 0.77, "HISS": 0.76, "r²SCAN": 0.74}, "part_of_each_relaxation_energy_from_ions_beyond_the_cell_eV": 0.3, "states": [{"charge": 2, "net_spin_μB": 2, "structure_in_HSE06": "One Zn lies between the sites, with 4 O at 1.80 to 2.08 Å, 1 Ga at 2.49 Å and 1 Li at 2.51 Å. One Li lies between the sites, with 4 O at 1.87 to 1.97 Å, 1 Ga at 2.51 Å and 1 Zn at 2.51 Å. A 4-fold site of Ga is empty, 1.47 Å from the Zn and 1.25 Å from the Li. Those two atoms are 2.51 Å apart.", "relaxation_is_a_rough_one_from_an_extended_curve_in": "HSE06 and r²SCAN", "relaxation_energy_eV": {"HSE06": 1.26, "DD-r²SCAN": 1.52, "HISS": 1.63, "r²SCAN": 0.75}, "phonon_energy_meV": {"HSE06": 19, "DD-r²SCAN": 20, "HISS": 20, "r²SCAN": 17}, "Huang_Rhys_factor": {"HSE06": 53.0, "DD-r²SCAN": 65.0, "HISS": 69.0, "r²SCAN": 30.0}}, {"charge": 1, "net_spin_μB": 1, "structure_in_HSE06": "One Zn lies between the sites, with 4 O at 1.84 to 2.14 Å and 1 Li at 2.29 Å. One Li lies between the sites, with 5 O at 1.86 to 2.34 Å, 1 Zn at 2.29 Å and 1 Ga at 2.35 Å. A 4-fold site of Ga is empty, 1.11 Å from the Zn and 1.44 Å from the Li. Those two atoms are 2.29 Å apart.", "relaxation_energy_eV": {"HSE06": 1.35, "DD-r²SCAN": 1.5, "HISS": 1.53, "r²SCAN": 0.9}, "phonon_energy_meV": {"HSE06": 20, "DD-r²SCAN": 21, "HISS": 21, "r²SCAN": 20}, "Huang_Rhys_factor": {"HSE06": 55.0, "DD-r²SCAN": 61.0, "HISS": 63.0, "r²SCAN": 34.0}}], "electron_capture": {"reaction": "Zn_Ga–Li_i(+2) + e⁻ → Zn_Ga–Li_i(+1)", "centre": "attractive", "energy_released_eV": {"HSE06": 3.62, "DD-r²SCAN": 4.18, "HISS": 4.19, "r²SCAN": 3.14}, "barrier_rests_on_an_extended_curve_in": "HSE06 and r²SCAN", "barrier_on_the_curves_eV": {"HSE06": "2.0 to over 2.5, by where the extension begins", "DD-r²SCAN": "not found, as too few points count", "HISS": "not found, as too few points count", "r²SCAN": "over 2.5"}, "Marcus's_barrier_eV": {"HSE06": 1.03, "DD-r²SCAN": 1.18, "HISS": 1.08, "r²SCAN": 1.63}, "emitted_light_eV": {"HSE06": 2.27, "DD-r²SCAN": 2.68, "HISS": 2.66, "r²SCAN": 2.24}, "its_width_at_0_K_eV": {"DD-r²SCAN": 0.43, "HISS": 0.44, "r²SCAN": 0.38}, "doubts_on_the_cross_section": "The coupling along the line is very weak, as it is where symmetry forbids it, so other vibrations, or a band just past the edge, may carry the capture. The coupling was taken at a minimum beyond the stretch over which the curves follow one orbital, so it may be another orbital's. An attractive centre often captures much faster through its hydrogen-like states.", "direct_multiphonon_cross_section_at_300_K_cm²": {"r²SCAN": "under 1e-24"}, "in_HSE06": {"coupling_eV_per_u½Å": 0.0003, "coupling_taken_at": "Zn_Ga–Li_i(+2)", "Sommerfeld_factor_at_300_K": 15.0}}, "hole_capture": {"reaction": "Zn_Ga–Li_i(+1) + h⁺ → Zn_Ga–Li_i(+2)", "centre": "repulsive", "energy_released_eV": {"HSE06": 0.59, "DD-r²SCAN": 1.36, "HISS": 1.2, "r²SCAN": -0.12}, "barrier_rests_on_an_extended_curve_in": "r²SCAN", "barrier_on_the_curves_eV": {"DD-r²SCAN": 0.01, "HISS": 0.04}, "Marcus's_barrier_eV": {"HSE06": 0.1, "DD-r²SCAN": 0.0, "HISS": 0.02, "r²SCAN": 0.27}, "absorbed_light_that_frees_the_carrier_eV": {"HSE06": 1.94, "DD-r²SCAN": 2.86, "HISS": 2.73, "r²SCAN": 0.78}, "doubts_on_the_cross_section": "The coupling was taken at a minimum beyond the stretch over which the curves follow one orbital, so it may be another orbital's. The coupling is that of one of several orbitals of nearly the same energy, so the carrier's own may differ. A point charge overstates the repulsion of so heavy or weakly screened a carrier.", "direct_multiphonon_cross_section_at_300_K_cm²": {"HSE06": 5.8e-22, "DD-r²SCAN": 9.9e-20, "HISS": 2.5e-20, "r²SCAN": "under 1e-24"}, "its_range_among_the_hybrids_in_decades": 2.2, "in_HSE06": {"coupling_eV_per_u½Å": 0.0059, "coupling_taken_at": "Zn_Ga–Li_i(+2)", "Sommerfeld_factor_at_300_K": 1.4e-05, "coefficient_at_300_K_cm³_per_s": 3.5e-15, "cross_section_cm²": {"150 K": "under 1e-24", "450 K": 1.1e-20}, "its_activation_energy_near_300_K_eV": 0.21}}, "agreement_between_methods": {"the_level_lies": {"in the gap's lower half": "HSE06, DD-r²SCAN and HISS", "outside the gap": "r²SCAN"}, "the_electron's_capture_is": {"inverted": "HSE06, DD-r²SCAN, HISS and r²SCAN"}, "the_hole's_capture_is": {"not inverted": "HSE06, DD-r²SCAN, HISS and r²SCAN"}, "range_of_λ_among_the_hybrids_as_percent_of_its_mean": 19}, "atoms_in_HSE06": {"orbital_that_takes_the_carrier": "By Löwdin's projections at x = 0.43 and one k-point, which can make like atoms differ, it has 70% on O3 (mostly p) and 14% on O10 (mostly p), and 2% on the half of the atoms that is furthest from the defect.", "bonds_and_near_distances_that_change_most_Å_from_+2_to_+1": ["O3–Zn1 3.014 → 2.141", "O6–Zn1 2.066 → 2.854", "O3–O10 2.45 → 2.83", "O8–Li1 2.575 → 2.343", "Zn1–Li1 2.505 → 2.289", "Ga1–Zn1 2.492 → 2.691", "Ga2–Li1 2.511 → 2.354"], "columns": "atom | place at x = 0, in Å from the defect's middle | move to x = 1, in Å | moments at x = 0 and 1, in μB | Bader charges likewise", "nearest_atoms": ["Zn1 | 1.30 0.01 0.11 | -0.45 -0.56 -0.25 | 0.00 0.00 | 1.29 1.32", "Li1 | -1.20 -0.01 0.24 | -0.09 0.02 0.20 | 0.01 0.01 | 0.88 0.88", "O1 | 0.17 0.00 1.51 | 0.10 -0.02 0.02 | 0.00 0.00 | -1.35 -1.36", "O2 | 1.42 -0.01 -1.76 | -0.01 0.01 -0.05 | 0.00 0.00 | -1.32 -1.32", "O3 | -1.10 -1.58 -0.78 | 0.09 0.09 0.16 | 0.74 0.00 | -0.86 -1.37", "O4 | -1.10 1.58 -0.76 | 0.00 -0.01 0.08 | 0.74 0.78 | -0.86 -0.83", "O5 | -3.17 0.00 0.18 | -0.06 0.02 0.02 | 0.02 0.01 | -1.36 -1.37", "O6 | 2.78 1.44 0.20 | 0.03 0.05 -0.04 | 0.00 0.00 | -1.34 -1.34", "O7 | 2.79 -1.44 0.19 | -0.08 -0.01 0.00 | 0.00 0.00 | -1.34 -1.34", "Ga1 | 3.40 -0.01 -1.24 | -0.11 0.06 0.13 | 0.00 0.00 | 2.02 2.04", "Ga2 | -2.97 0.00 2.03 | -0.05 0.00 0.02 | 0.00 0.00 | 1.97 1.96", "O8 | -1.92 1.50 2.20 | 0.02 -0.02 -0.04 | 0.01 0.02 | -1.34 -1.34", "O9 | -0.56 1.52 -3.16 | 0.03 0.01 -0.05 | 0.15 0.10 | -1.25 -1.29", "O10 | -0.55 -1.53 -3.16 | 0.08 0.01 -0.23 | 0.16 0.00 | -1.25 -1.33", "O11 | -3.32 -3.04 0.17 | 0.00 0.00 0.01 | 0.02 0.00 | -1.33 -1.34"]}, "curves_in_HSE06": {"columns": "x | Q in u½Å | the cell's energy in eV above its own minimum, of Zn_Ga–Li_i(+2) | of Zn_Ga–Li_i(+1). Brackets mark a point that the curve leaves out, as one charge's electrons are changing their state there or before it, and a dash one that wasn't obtained.", "points": ["-0.69 | -4.88 | 2.684 | –", "-0.56 | -3.99 | 1.472 | –", "-0.42 | -2.97 | 0.652 | –", "-0.29 | -2.06 | 0.262 | (1.508)", "0.00 | 0.00 | 0.000 | (1.055)", "0.14 | 1.02 | 0.036 | 0.861", "0.29 | 2.03 | 0.124 | 0.646", "0.43 | 3.04 | 0.247 | 0.456", "0.57 | 4.06 | 0.394 | 0.288", "0.71 | 5.07 | 0.562 | 0.146", "0.86 | 6.09 | 0.742 | 0.042", "1.00 | 7.10 | (0.908) | 0.000", "1.27 | 9.03 | (1.206) | 0.242", "1.41 | 10.00 | – | 0.652", "1.55 | 11.04 | – | 1.465", "1.69 | 11.97 | – | 2.675"]}, "host_crystal": {"primitive_cell_Å": ["0.0000 3.0398 0.0000", "-1.3888 0.0000 5.6410", "6.1283 -1.5199 0.0022"], "supercell_matrix": [[-2, -2, -1], [-4, 1, 0], [1, -1, -2]], "nearest_image_Å": 12.6, "means_over_directions_in_r²SCAN": {"optical_permittivity": 3.78, "static_permittivity": 11.0, "mean_longitudinal_optical_phonon_meV": 80}, "masses_of_one_band_and_valley_in_HSE06": {"electron": {"density_of_states": 0.27, "harmonic_mean": 0.27}, "hole": {"density_of_states": 3.7, "harmonic_mean": 3.6}}}, "notes_on_the_results": {"notes_with_values_in_HSE06_unless_they_name_another_method": ["In Zn_Ga–Li_i(+2), Zn has left its site.", "This Zn_Ga–Li_i(+1) lies 0.20 eV above the lowest that was found at that charge, and so is metastable. The level between the two charges' lowest states is at 0.39 eV from the valence band's edge.", "In Zn_Ga–Li_i(+1), Zn has left its site.", "In HSE06 the range of the electron's barrier includes an extension from a point at which two orbitals seem to mix, which tends to be too high.", "In HSE06 the carrier changes its orbital on the defect between the minima. The curves keep to one orbital, so barriers beyond that change are less sure.", "In HSE06, DD-r²SCAN, HISS and r²SCAN an atom moves by over 0.6 Å, so one straight vibration describes the change only roughly.", "In r²SCAN the level lies outside the gap, so one of the two charges would give up its carrier to a band."]}, "run_times": ["HSE06 relaxation and search for lower electronic states in our DFT code, 4 runs (171 atoms): 31 to 57 s each on one H100.", "HSE06 in our DFT code: both charges' relaxations, the points of both curves, and the searches for lower electronic states (171 atoms): 342 s on one H100.", "HSE06 relaxation of the perfect supercell, and band edges in the primitive cell, in our DFT code (170 atoms): 19 s on one H200.", "HSE06 electron–phonon couplings with the band edges in our DFT code (171 atoms): 215 s on one H100.", "DD-r²SCAN in our DFT code: both charges' relaxations, the points of both curves, and the searches for lower electronic states (171 atoms): 414 s on one H100.", "DD-r²SCAN relaxation of the perfect supercell, and band edges in the primitive cell, in our DFT code (170 atoms): 17 s on one H200.", "HISS in our DFT code: both charges' relaxations, the points of both curves, and the searches for lower electronic states (171 atoms): 420 s on one H100.", "HISS relaxation of the perfect supercell, and band edges in the primitive cell, in our DFT code (170 atoms): 51 s on one H200.", "r²SCAN in our DFT code: both charges' relaxations, the points of both curves, and the searches for lower electronic states (171 atoms): 1,497 s on 32 vCPUs (Intel Xeon 6975P-C).", "r²SCAN relaxation of the perfect supercell, and band edges in the primitive cell, in our DFT code (170 atoms): 20 s on 32 vCPUs (AMD EPYC)."]}